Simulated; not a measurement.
{"property": "binding energies and charge levels of a defect pair", "host": "wurtzite GaN", "formula": "GaN", "space_group": "P6_3mc", "defect": "Mg on a site of Ga next to O on a site of N", "symbol": "Mg_Ga–O_N", "method": "The defects' values and the gaps are calculated by DFT, and not measured. The main ones are the hybrid HSE06's, with r²SCAN's beside them where those were obtained. The program is the DFT code, a plane-wave PAW code, at 420 eV, with one mean-value k-point in each supercell. In every functional the cell is held at r²SCAN's lattice, and the host's sites and the distances between them are r²SCAN's. At each charge r²SCAN relaxed many starts in the small cell (sites, bonds made or broken, spins and random moves), and the best of those in the main cell. HSE06 then relaxed the best few at the charges that might be stable, with further starts where a carrier might settle on one atom. Charged cells have Kumagai and Oba's correction (Phys. Rev. B 89, 195205), by our own code, with the static permittivity. Band edges are the perfect crystal's in the same functional, a hybrid's from a coarse mesh plus r²SCAN's change to a fine one, and they aren't shifted to the measured gap. As a check of the size, r²SCAN's lowest structures were relaxed again in the large cell. There is no spin–orbit coupling, dispersion term or vibrational energy. Each run's spin is collinear and fixed. Open shells with no net spin were tried only on dangling bonds in a covalent crystal, or where some moments had turned over by themselves. Holes on separate anions were mostly tried only with parallel spins, so their net spin is undecided.", "known_error": "Against 60 measured levels of pairs, most of them in Si and none a deep one in an oxide, this method's HSE06 missed by 0.09 eV on average and by at most 0.42, so close levels or spins may be in the wrong order, and 14 of the 60 came out metastable or at or beyond a band's edge. Against 18 measured binding energies HSE06 missed by 0.21 eV on average and by at most 0.74, nearly always binding too strongly. Other functionals' values weren't checked against measurements. Levels in wide-gap oxides and nitrides are probably less sure, since they move with the share of exact exchange. The large cell moved about 95% of r²SCAN's levels and bindings by 0.09 eV or less, though it tends to move a layered host's further. Searching 61 defects again, with three times the random moves, found a lower state in HSE06 for 5 of them, by 0.2 to 0.5 eV, and at 7 of 183 stable charges.", "definitions": "The two parts are nearest neighbours of their kinds of site, and an interstitial lies beside its partner or on an atom beside it. A binding energy is the separate parts' energy less the pair's, so it's positive where they attract. At a fixed charge the parts share it in the cheapest way that their counted states allow, which may leave a hole (h⁺) or an electron (e⁻) to the crystal. At a given Fermi level each has its own stable charge, and electrons come and go at that level. A neutral defect is the lowest of its neutral state and its charged ones with their carriers given to the crystal, at the band's edge or self-trapped. Each charge has the lowest sites, shape and spin that were found for it, so a level may join states on unlike sites. Levels are thermodynamic. Stable charges, structures and unlabelled values are HSE06's. A level at or just beyond an edge is of a localised state, and may lie inside the real gap, above all where HSE06's is too narrow. Another functional's values are for the same charges, from its own valence band, and may lie outside its own gap. They're left out where no such state was obtained in it, or its lowest isn't counted. A state isn't counted if a carrier has over 30% of its weight spread on the far half of the atoms, so shallow, hydrogen-like levels are missing, and such a donor or acceptor shows as charged across the gap. Nor is one in which the host breaks down at an extreme charge, by joining its anions with more holes than the parts bring or by further atoms leaving their sites, though most that have a milder charge's shape do count, as do most pairs with v_O at +2. Such states weren't searched in full. A state's energy is its cell's less the perfect cell's, with its electrons exchanged at the valence band's top and no reservoir for its atoms. Its nearest atoms are in Å from its middle. An atom's moment is the spin in its share of the cell, which can be a neighbour's dangling bond's. A small v is a vacancy.", "notes_with_values_in_HSE06_unless_they_name_another_method": [], "band_gap_eV": {"HSE06": 3.2, "r2SCAN": 2.35}, "binding_energies": {"at_fixed_charge": [{"reaction": "Mg_Ga(-1) + O_N(+1) → Mg_Ga–O_N(0)", "binding_eV": {"HSE06": 0.98, "r2SCAN": 0.95, "r2SCAN_in_the_large_cell": 0.95}}], "by_fermi_level_in_HSE06": [{"fermi_level": "the valence band's top", "reaction": "Mg_Ga(0) + O_N(+1) + e⁻ → Mg_Ga–O_N(0)", "binding_eV": {"HSE06": 0.85}}, {"fermi_level": "mid-gap", "reaction": "Mg_Ga(-1) + O_N(+1) → Mg_Ga–O_N(0)", "binding_eV": {"HSE06": 0.98}}, {"fermi_level": "the conduction band's bottom", "reaction": "Mg_Ga(-1) + O_N(+1) → Mg_Ga–O_N(0)", "binding_eV": {"HSE06": 0.98}}], "between_neutral_defects_in_HSE06": {"binding_eV": {"HSE06": 4.04}, "with_their_carriers_in_the_crystal": ["O_N(+1)"]}, "further_apart_in_r2SCAN": {"charge": 0, "about": "Some pairings beyond nearest neighbours, on the nearest pair's kinds of site, each relaxed once at its spin, with no search. A negative energy means that it's bound more strongly.", "pairings": [{"sites_apart_Å": 3.23, "energy_above_the_nearest_pair_eV": {"r2SCAN": 0.53}}, {"sites_apart_Å": 3.73, "energy_above_the_nearest_pair_eV": {"r2SCAN": 0.58}}, {"sites_apart_Å": 3.74, "energy_above_the_nearest_pair_eV": {"r2SCAN": 0.58}}, {"sites_apart_Å": 4.54, "energy_above_the_nearest_pair_eV": {"r2SCAN": 0.59}}, {"sites_apart_Å": 4.54, "energy_above_the_nearest_pair_eV": {"r2SCAN": 0.6}}]}}, "stable_charges_in_HSE06": [0], "charge_transition_levels": [], "parts_alone": {"Mg_Ga": {"stable_charges_in_HSE06": [0, -1], "charge_transition_levels": [{"transition": "(0/-1)", "above_valence_band_eV": {"HSE06": 0.13}, "below_conduction_band_in_HSE06_eV": 3.07}]}, "O_N": {"stable_charges_in_HSE06": [1], "charge_transition_levels": []}}, "states": [{"method": "HSE06", "charge": 0, "stable_for_fermi_levels_eV": [0.0, 3.2], "net_spin_μB": 0, "structure": "One O lies on a 4-fold site of N, with 3 Ga at 1.98 to 2.00 Å and 1 Mg at 2.06 Å. One Mg lies on a 4-fold site of Ga, with 3 N at 2.02 to 2.03 Å and 1 O at 2.06 Å. Those two atoms are 2.06 Å apart.", "energy_eV": {"HSE06": 1675.563}, "of_which_Kumagai_Oba_correction_eV": 0, "nearest_atoms": ["O -0.84 -0.49 -0.33", "Mg 0.84 0.49 0.33", "Ga -0.77 -2.34 0.36", "Ga -2.41 0.51 0.36", "Ga -0.76 -0.44 -2.33", "N 0.83 2.40 -0.32", "N 2.49 -0.48 -0.32", "N 0.83 0.48 2.36"]}], "search": {"charges_tried": [-2, -1, 0, 1, 2], "r2SCAN_relaxations_in_the_small_cell": 225, "r2SCAN_relaxations_in_the_main_cell": 10, "HSE06_relaxations": 3}, "host_crystal": {"lattice": "relaxed in r²SCAN", "primitive_cell_Å": ["3.1830 0.0000 0.0000", "-1.5915 2.7566 0.0000", "0.0000 0.0000 5.1833"], "atoms_Å": ["Ga 0.0000 1.8377 0.0001", "Ga 1.5915 0.9189 2.5917", "N 0.0000 1.8377 1.9530", "N 1.5915 0.9189 4.5447"], "static_permittivity_in_r2SCAN_xx_yy_zz": [9.6, 9.6, 10.6], "supercells": {"small": {"atoms": 72, "nearest_image_Å": 9.9}, "main": {"atoms": 156, "nearest_image_Å": 12.6, "matrix": [[3, -1, 1], [-2, -3, 2], [1, -2, -2]], "k_point": [0.23, 0.27, 0.25]}, "large": {"atoms": 312, "nearest_image_Å": 16.4}}}, "run_times": ["search of many r²SCAN relaxations, four at a time, in the small cell, 9 runs (72 atoms): 529 to 1,051 s each on 16 vCPUs (AMD EPYC).", "r²SCAN relaxation, in the main cell, 16 runs: 48 to 193 s each on 8 vCPUs (AMD EPYC).", "HSE06 band edges, in the primitive cell (4 atoms): 11 s on 32 vCPUs (AMD EPYC).", "r²SCAN band edges, in the primitive cell, 2 runs (4 atoms): 6 to 9 s each on 32 vCPUs (AMD EPYC).", "HSE06 relaxation, in the main cell, 4 runs: 6 to 22 s each on one H100.", "r²SCAN relaxation, in the large cell: 58 s on 32 vCPUs (AMD EPYC).", "r²SCAN relaxation, in the large cell: 6 s on one H100."]}